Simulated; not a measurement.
{"formula": "C16H19NO4", "space_group": "P2_1", "property": "Bader charges", "method": {"name": "r²SCAN+rVV10, with Bader's analysis of the density", "program": "our DFT code", "known_error": "In our tests on over 100 crystals, our DFT code's and VASP's mean charges of an element differed by 0.01 e in the median, and by about 0.3 e at most, in perchlorates, where our DFT code's match a calculation with all the electrons."}, "notes": ["Sites are numbered by element in the order of the structure's list, and are given only where an element's atoms differ by 0.05 e or more.", "A Bader charge is not an oxidation state: in a salt it's usually smaller, and in an alloy it also counts how the atoms share the space.", "Our own script averages the atoms' charges, and gives any maximum of the density on a bond between two like atoms of a non-metal or metalloid to those atoms.", "The remaining notes are on the crystal's structure and ground state.", "In a crystal of molecules, the gap in r²SCAN+rVV10 was typically 35 to 45% narrower than by G₀W₀ in our tests."], "values": {"mean_charges_e": {"C": 0.22, "H": 0.07, "O": -1.08, "N": -0.64}, "charges_of_unlike_sites_e": {"C1": 0.43, "C2": -0.01, "C3": 0.01, "C4": 0.02, "C5": 0.07, "C6": 0.43, "C7": 0.02, "C8": -0.03, "C9": 0.43, "C10": -0.04, "C11": 1.55, "C12": 0.0, "C13": 0.69, "C14": 0.0, "C15": -0.02, "C16": -0.03, "H1": 0.03, "H2": 0.01, "H3": 0.08, "H4": 0.08, "H5": 0.01, "H6": 0.0, "H7": 0.12, "H8": 0.01, "H9": 0.01, "H10": 0.02, "H11": 0.02, "H12": 0.07, "H13": 0.64, "H14": 0.06, "H15": 0.06, "H16": 0.03, "H17": 0.04, "H18": 0.07, "H19": 0.04, "O1": -1.12, "O2": -1.15, "O3": -1.25, "O4": -0.79}, "mean_basin_volumes_Å3": {"C": 8.8, "H": 6.4, "O": 15.2, "N": 15.6}}, "structure": {"cell": {"a": 9.292, "b": 8.905, "c": 8.837, "beta": 103.11}, "sites": [["C", "2a", 0.0353, 0, 0.3871], ["C", "2a", 0.0022, 0.7742, 0.7092], ["C", "2a", 0.0503, 0.7541, 0.2335], ["C", "2a", 0.053, 0.6241, 0.7003], ["C", "2a", 0.1273, 0.8985, 0.3017], ["C", "2a", 0.1165, 0.8525, 0.797], ["C", "2a", 0.1655, 0.6429, 0.201], ["C", "2a", 0.1825, 0.9898, 0.1791], ["C", "2a", 0.1963, 0.6211, 0.7861], ["C", "2a", 0.2561, 0.8629, 0.4354], ["C", "2a", 0.2699, 0.9859, 0.5456], ["C", "2a", 0.2835, 0.605, 0.3465], ["C", "2a", 0.3099, 0.5076, 0.826], ["C", "2a", 0.333, 0.7335, 0.4551], ["C", "2a", 0.4432, 0.5354, 0.9533], ["C", "2a", 0.465, 0.7055, 0.584], ["H", "2a", 0.0083, 0.2058, 0.6836], ["H", "2a", 0.0325, 0.2784, 0.8732], ["H", "2a", 0.0333, 0.4289, 0.5571], ["H", "2a", 0.1057, 0.3166, 0.3455], ["H", "2a", 0.0896, 0.025, 0.0865], ["H", "2a", 0.112, 0.5394, 0.1504], ["H", "2a", 0.1327, 0.9685, 0.831], ["H", "2a", 0.219, 0.69, 0.1137], ["H", "2a", 0.2415, 0.0907, 0.2296], ["H", "2a", 0.243, 0.5204, 0.4181], ["H", "2a", 0.2584, 0.9227, 0.1295], ["H", "2a", 0.3801, 0.5531, 0.3167], ["H", "2a", 0.3739, 0.1931, 0.7359], ["H", "2a", 0.4551, 0.4456, 0.0396], ["H", "2a", 0.4631, 0.7707, 0.6878], ["H", "2a", 0.4756, 0.5859, 0.6116], ["H", "2a", 0.4362, 0.2387, 0.456], ["H", "2a", 0.4385, 0.6432, 1.0093], ["H", "2a", 0.4571, 1.0318, 0.0924], ["O", "2a", 0.1466, 0.0709, 0.511], ["O", "2a", 0.2346, 0.7615, 0.8453], ["O", "2a", 0.3697, 0.0193, 0.6563], ["O", "2a", 0.4045, 0.2864, 0.7946], ["N", "2a", 0.2879, 0.3847, 0.7465]], "relaxed_in": "r²SCAN+rVV10", "starting_structure": "a measured one from the Crystallography Open Database"}, "ground_state": {"method": "r²SCAN+rVV10", "program": "our DFT code", "energy_above_hull_meV_per_atom": 224, "magnetic_order": "none"}, "notes_on_the_results": {"notes": ["The basins leave out 5% of the cell, where the density is under 0.001 electrons per bohr³.", "The remaining notes are on the crystal's structure and ground state.", "Its volume ends 7% smaller and its cell's c ends 7% shorter than in the measured structure from which it began. The calculation leaves out thermal and zero-point expansion."]}, "run_times": {"this_property": ["Our DFT code, r²SCAN+rVV10 single point with Bader charges (80 atoms, 60 k-points): 95 s on 16 vCPUs (Intel Xeon)."]}}